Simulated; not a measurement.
{"material": "monolayer GaTe on Nb₂CS₂", "family": "contacts to monolayer semiconductors", "design": {"channel": "GaTe", "contact": "Nb2CS2", "face": null}, "system": "monolayer GaTe on Nb₂CS₂", "channel": "GaTe", "contact": "Nb₂CS₂", "contact_structure": "sulfur-ended MXene", "contact_face": "(0001)", "method": "One unstrained sheet on a slab of the contact, relaxed in r²SCAN+rVV10 by our DFT code, with 0.1 eV of Gaussian smearing, from a structure that the learned potential PET-MAD had chosen and relaxed. The free sheet's HSE06 band edges, with spin–orbit shifts from r²SCAN in VASP, are placed by the electrostatic potential at the sheet's innermost atoms. The values are the cells' weighted mean.", "check_against_measurements": {"summary": "Against published spectra of 18 monolayers on clean conductors (such as those of Bruix et al.), hole barriers were 0.20 eV off (root mean square, and 0.64 at worst), and the change from one channel to another 0.13 eV off, while three monolayer transistors' electron barriers (Xing et al. and Liu et al.) were 0.16 to 0.63 eV under the calculated ones. The change from one contact to another is much less sure: in those spectra it was 0.23 eV off, no better than predicting no change (0.20), and in devices, mostly of thicker flakes that were calculated as one sheet, it was 0.34 eV off against 0.42, a gain that rests on one laboratory's series, with only 5 of 14 large calculated changes measured at half their size or more. One more measured contact gave no result, as its relaxation didn't settle. A later comparison, with one spectrum each of MoSSe, WSSe, PtTe₂, phosphorene, arsenene and PbI₂ (such as that of Sakano et al.), was worse: their hole barriers were 0.38 eV off (0.73 for phosphorene), and a change of channel 0.41 eV, against 0.73 for predicting none. Beyond those, only the dichalcogenides of Mo and W, PtSe₂, InSe and GaSe were compared. The other properties, the metallic compounds and most of the other contacts weren't.", "properties": {"electron barrier": {"bar": "missed, with an error of 0.23 eV in a change of contact in spectra, against 0.20 for predicting no change, though it met the bar in devices and, over all the spectra, for a change of channel", "least_change_taken_as_resolved": "0.45 eV"}, "hole barrier": {"bar": "missed, with an error of 0.23 eV in a change of contact in spectra, against 0.20 for predicting no change, though it met the bar in devices and, over all the spectra, for a change of channel", "least_change_taken_as_resolved": "0.45 eV"}}, "failed": {"a barrier's change between two contacts, against spectra": "an error in a change of 0.23 eV, against a bar of 0.40 and 0.20 for predicting no change, though it beat that against devices"}}, "limits": "This is an ideal, clean and static contact to an undoped sheet, unlike a metal that is evaporated straight onto one. The free sheet's edges are moved rigidly, which leaves out the contact's screening of the gap and the mixing of their states. Barriers read from transistors can be far lower. Only pure Fe, Co and Ni have spin, and no charge density wave is looked for, though a contact's free top layer can relax into one. The sheet can shift one thin slab's work function by up to about 0.3 eV.", "definitions": "The electron barrier is the sheet's conduction edge less the Fermi level, and the hole barrier the Fermi level less its valence edge. The spacing is between the two facing planes of atoms. The work of separation parts the two without letting either relax.", "free_sheet": {"structure": "GaSe type", "lattice_A": [4.064, 4.064], "ionisation_energy_eV": 5.626, "electron_affinity_eV": 3.504}, "values": {"electron_barrier_eV": 1.776, "hole_barrier_eV": 0.346, "work_function_of_slab_underside_eV": 5.941, "vacuum_level_change_on_adding_sheet_eV": -0.678, "rigid_work_of_separation_J_per_m2": 0.272, "spacing_between_outer_planes_A": 3.446}, "cells": [{"contact_thickness": "2 layers", "contact_strains": [0.0312, 0.0312], "area_A2": 128.72, "weight": 1, "values": {"electron_barrier_eV": 1.776, "hole_barrier_eV": 0.346, "work_function_of_slab_underside_eV": 5.941, "vacuum_level_change_on_adding_sheet_eV": -0.678, "rigid_work_of_separation_J_per_m2": 0.272, "spacing_between_outer_planes_A": 3.446}, "largest_force_eV_per_A": 0.008, "structure_from_learned_potential": {"cell_A": [[12.192, 0.0, 0.0], [-6.096, 10.558, 0.0], [0.0, 0.0, 36.673]], "symbols": ["Ga", "Ga", "Te", "Te", "Ga", "Ga", "Te", "Te", "Ga", "Ga", "Te", "Te", "Ga", "Ga", "Te", "Te", "Ga", "Ga", "Te", "Te", "Ga", "Ga", "Te", "Te", "Ga", "Ga", "Te", "Te", "Ga", "Ga", "Te", "Te", "Ga", "Ga", "Te", "Te", "S", "S", "S", "S", "S", "S", "S", "S", "S", "S", "S", "S", "S", "Nb", "Nb", "Nb", "Nb", "Nb", "Nb", "Nb", "Nb", "Nb", "Nb", "Nb", "Nb", "Nb", "C", "C", "C", "C", "C", "C", "C", "C", "C", "C", "C", "C", "C", "Nb", "Nb", "Nb", "Nb", "Nb", "Nb", "Nb", "Nb", "Nb", "Nb", "Nb", "Nb", "Nb", "S", "S", "S", "S", "S", "S", "S", "S", "S", "S", "S", "S", "S", "S", "S", "S", "S", "S", "S", "S", "S", "S", "S", "S", "S", "S", "Nb", "Nb", "Nb", "Nb", "Nb", "Nb", "Nb", "Nb", "Nb", "Nb", "Nb", "Nb", "Nb", "C", "C", "C", "C", "C", "C", "C", "C", "C", "C", "C", "C", "C", "Nb", "Nb", "Nb", "Nb", "Nb", "Nb", "Nb", "Nb", "Nb", "Nb", "Nb", "Nb", "Nb", "S", "S", "S", "S", "S", "S", "S", "S", "S", "S", "S", "S", "S"], "positions_A": [[0.978, 9.893, 28.375], [0.978, 9.88, 25.946], [0.984, 12.242, 29.648], [1.008, 12.239, 24.722], [-1.048, 13.424, 28.377], [-1.038, 13.43, 25.947], [-1.045, 15.768, 29.659], [-1.039, 15.775, 24.698], [-3.086, 16.93, 28.387], [-3.086, 16.924, 25.957], [-3.089, 19.279, 29.66], [-3.083, 19.26, 24.701], [5.034, 9.901, 28.384], [5.036, 9.895, 25.954], [5.044, 12.242, 29.673], [5.057, 12.241, 24.7], [3.021, 13.426, 28.391], [3.035, 13.422, 25.962], [3.008, 15.77, 29.672], [3.019, 15.759, 24.691], [0.985, 16.944, 28.378], [0.992, 16.944, 25.947], [0.975, 19.289, 29.659], [0.973, 19.294, 24.696], [9.096, 9.914, 28.381], [9.088, 9.924, 25.952], [9.113, 12.256, 29.664], [9.109, 12.275, 24.702], [7.072, 13.422, 28.397], [7.073, 13.425, 25.967], [7.073, 15.768, 29.673], [7.069, 15.761, 24.702], [5.04, 16.936, 28.391], [5.035, 16.929, 25.962], [5.034, 19.291, 29.651], [5.016, 19.28, 24.721], [-0.001, -0.003, 21.271], [3.284, 0.794, 21.251], [0.937, 3.241, 21.273], [-1.4, 5.689, 21.268], [-3.741, 8.114, 21.265], [6.551, 1.623, 21.239], [4.211, 4.05, 21.264], [1.883, 6.502, 21.265], [-0.455, 8.939, 21.244], [9.834, 2.443, 21.267], [7.492, 4.87, 21.267], [5.156, 7.312, 21.271], [2.81, 9.76, 21.253], [6.568, 8.66, 19.676], [-2.34, 9.468, 19.665], [1.407, 1.349, 19.673], [-0.936, 3.789, 19.676], [-3.28, 6.222, 19.673], [0.94, 10.289, 19.659], [4.684, 2.162, 19.663], [2.344, 4.6, 19.674], [0.006, 7.036, 19.669], [10.319, 0.544, 19.671], [7.969, 2.979, 19.667], [5.624, 5.413, 19.674], [3.286, 7.852, 19.672], [-4.223, 10.017, 18.519], [5.155, 0.271, 18.511], [2.807, 2.708, 18.518], [0.468, 5.142, 18.52], [-1.875, 7.577, 18.517], [8.441, 1.088, 18.514], [6.092, 3.523, 18.517], [3.749, 5.956, 18.521], [1.408, 8.392, 18.515], [-0.47, 1.899, 18.52], [9.379, 4.334, 18.52], [7.032, 6.769, 18.522], [4.689, 9.208, 18.521], [-0.002, -0.001, 17.363], [3.278, 0.811, 17.359], [0.935, 3.248, 17.364], [-1.408, 5.684, 17.363], [-3.754, 8.119, 17.362], [6.562, 1.626, 17.357], [4.217, 4.062, 17.362], [1.876, 6.496, 17.362], [-0.47, 8.932, 17.357], [9.846, 2.438, 17.362], [7.5, 4.874, 17.363], [5.157, 7.31, 17.364], [2.815, 9.747, 17.36], [6.565, 8.663, 15.777], [-2.344, 9.475, 15.777], [1.407, 1.354, 15.777], [-0.938, 3.79, 15.777], [-3.282, 6.227, 15.777], [0.938, 10.288, 15.777], [4.689, 2.166, 15.777], [2.344, 4.602, 15.777], [0.0, 7.039, 15.777], [10.316, 0.541, 15.777], [7.971, 2.978, 15.777], [5.627, 5.414, 15.777], [3.282, 7.851, 15.777], [0.0, 0.0, 12.489], [3.282, 0.812, 12.489], [0.938, 3.249, 12.489], [-1.407, 5.685, 12.489], [-3.751, 8.122, 12.489], [6.565, 1.624, 12.489], [4.22, 4.061, 12.489], [1.876, 6.497, 12.489], [-0.469, 8.934, 12.489], [9.847, 2.436, 12.489], [7.502, 4.873, 12.489], [5.158, 7.31, 12.489], [2.813, 9.746, 12.489], [6.565, 8.663, 10.903], [-2.344, 9.475, 10.903], [1.407, 1.354, 10.903], [-0.938, 3.79, 10.903], [-3.282, 6.227, 10.903], [0.938, 10.288, 10.903], [4.689, 2.166, 10.903], [2.344, 4.602, 10.903], [0.0, 7.039, 10.903], [10.316, 0.541, 10.903], [7.971, 2.978, 10.903], [5.627, 5.414, 10.903], [3.282, 7.851, 10.903], [-4.22, 10.017, 9.743], [5.158, 0.271, 9.743], [2.813, 2.707, 9.743], [0.469, 5.144, 9.743], [-1.876, 7.58, 9.743], [8.44, 1.083, 9.743], [6.096, 3.519, 9.743], [3.751, 5.956, 9.743], [1.407, 8.392, 9.743], [-0.469, 1.895, 9.743], [9.378, 4.332, 9.743], [7.034, 6.768, 9.743], [4.689, 9.205, 9.743], [0.0, 0.0, 8.588], [3.282, 0.812, 8.588], [0.938, 3.249, 8.588], [-1.407, 5.685, 8.588], [-3.751, 8.122, 8.588], [6.565, 1.624, 8.588], [4.22, 4.061, 8.588], [1.876, 6.497, 8.588], [-0.469, 8.934, 8.588], [9.847, 2.436, 8.588], [7.502, 4.873, 8.588], [5.158, 7.31, 8.588], [2.813, 9.746, 8.588], [6.565, 8.663, 7.0], [-2.344, 9.475, 7.0], [1.407, 1.354, 7.0], [-0.938, 3.79, 7.0], [-3.282, 6.227, 7.0], [0.938, 10.288, 7.0], [4.689, 2.166, 7.0], [2.344, 4.602, 7.0], [0.0, 7.039, 7.0], [10.316, 0.541, 7.0], [7.971, 2.978, 7.0], [5.627, 5.414, 7.0], [3.282, 7.851, 7.0]]}, "structure_after_dft": {"cell_A": [[12.192, 0.0, 0.0], [-6.096, 10.558, 0.0], [0.0, 0.0, 36.673]], "symbols": ["Ga", "Ga", "Te", "Te", "Ga", "Ga", "Te", "Te", "Ga", "Ga", "Te", "Te", "Ga", "Ga", "Te", "Te", "Ga", "Ga", "Te", "Te", "Ga", "Ga", "Te", "Te", "Ga", "Ga", "Te", "Te", "Ga", "Ga", "Te", "Te", "Ga", "Ga", "Te", "Te", "S", "S", "S", "S", "S", "S", "S", "S", "S", "S", "S", "S", "S", "Nb", "Nb", "Nb", "Nb", "Nb", "Nb", "Nb", "Nb", "Nb", "Nb", "Nb", "Nb", "Nb", "C", "C", "C", "C", "C", "C", "C", "C", "C", "C", "C", "C", "C", "Nb", "Nb", "Nb", "Nb", "Nb", "Nb", "Nb", "Nb", "Nb", "Nb", "Nb", "Nb", "Nb", "S", "S", "S", "S", "S", "S", "S", "S", "S", "S", "S", "S", "S", "S", "S", "S", "S", "S", "S", "S", "S", "S", "S", "S", "S", "S", "Nb", "Nb", "Nb", "Nb", "Nb", "Nb", "Nb", "Nb", "Nb", "Nb", "Nb", "Nb", "Nb", "C", "C", "C", "C", "C", "C", "C", "C", "C", "C", "C", "C", "C", "Nb", "Nb", "Nb", "Nb", "Nb", "Nb", "Nb", "Nb", "Nb", "Nb", "Nb", "Nb", "Nb", "S", "S", "S", "S", "S", "S", "S", "S", "S", "S", "S", "S", "S"], "positions_A": [[0.978, 9.892, 28.294], [0.98, 9.884, 25.868], [0.985, 12.244, 29.543], [0.998, 12.242, 24.64], [-1.047, 13.424, 28.292], [-1.043, 13.432, 25.865], [-1.046, 15.769, 29.55], [-1.041, 15.77, 24.595], [-3.086, 16.925, 28.288], [-3.086, 16.916, 25.858], [-3.086, 19.273, 29.546], [-3.09, 19.261, 24.613], [5.037, 9.898, 28.287], [5.036, 9.895, 25.858], [5.044, 12.24, 29.558], [5.05, 12.24, 24.599], [3.022, 13.424, 28.295], [3.034, 13.426, 25.867], [3.008, 15.768, 29.555], [3.015, 15.764, 24.595], [0.983, 16.943, 28.282], [0.985, 16.946, 25.852], [0.972, 19.285, 29.551], [0.968, 19.292, 24.591], [9.094, 9.907, 28.292], [9.082, 9.912, 25.864], [9.108, 12.253, 29.549], [9.106, 12.269, 24.623], [7.069, 13.422, 28.297], [7.065, 13.426, 25.869], [7.073, 15.766, 29.56], [7.065, 15.76, 24.595], [5.042, 16.934, 28.294], [5.039, 16.927, 25.866], [5.033, 19.286, 29.544], [5.021, 19.284, 24.636], [0.001, -0.001, 21.173], [3.287, 0.799, 21.152], [0.938, 3.244, 21.176], [-1.401, 5.688, 21.172], [-3.741, 8.117, 21.168], [6.555, 1.623, 21.142], [4.214, 4.052, 21.165], [1.88, 6.505, 21.169], [-0.459, 8.938, 21.144], [9.837, 2.441, 21.168], [7.494, 4.87, 21.17], [5.157, 7.312, 21.177], [2.81, 9.759, 21.156], [6.568, 8.661, 19.591], [-2.341, 9.469, 19.578], [1.409, 1.353, 19.589], [-0.938, 3.789, 19.593], [-3.283, 6.221, 19.591], [0.94, 10.291, 19.572], [4.684, 2.165, 19.577], [2.341, 4.605, 19.591], [0.001, 7.038, 19.585], [10.32, 0.545, 19.588], [7.967, 2.978, 19.583], [5.622, 5.415, 19.59], [3.284, 7.857, 19.588], [-4.221, 10.015, 18.417], [5.157, 0.27, 18.407], [2.809, 2.708, 18.416], [0.469, 5.142, 18.419], [-1.875, 7.576, 18.415], [8.443, 1.086, 18.412], [6.093, 3.522, 18.414], [3.75, 5.957, 18.42], [1.41, 8.392, 18.412], [-0.468, 1.896, 18.419], [9.379, 4.332, 18.418], [7.033, 6.767, 18.421], [4.692, 9.206, 18.419], [0.002, -0.002, 17.251], [3.28, 0.809, 17.245], [0.937, 3.248, 17.252], [-1.407, 5.684, 17.251], [-3.752, 8.116, 17.25], [6.562, 1.627, 17.242], [4.216, 4.064, 17.249], [1.878, 6.498, 17.25], [-0.467, 8.931, 17.242], [9.847, 2.438, 17.25], [7.499, 4.875, 17.25], [5.159, 7.311, 17.252], [2.819, 9.749, 17.246], [6.565, 8.663, 15.67], [-2.344, 9.475, 15.67], [1.407, 1.354, 15.67], [-0.938, 3.79, 15.67], [-3.282, 6.227, 15.67], [0.938, 10.288, 15.67], [4.689, 2.166, 15.67], [2.344, 4.602, 15.67], [0.0, 7.039, 15.67], [10.316, 0.541, 15.67], [7.971, 2.978, 15.67], [5.627, 5.414, 15.67], [3.282, 7.851, 15.67], [0.0, 0.0, 12.654], [3.282, 0.812, 12.654], [0.938, 3.249, 12.654], [-1.407, 5.685, 12.654], [-3.751, 8.122, 12.654], [6.565, 1.624, 12.654], [4.22, 4.061, 12.654], [1.876, 6.497, 12.654], [-0.469, 8.934, 12.654], [9.847, 2.436, 12.654], [7.502, 4.873, 12.654], [5.158, 7.31, 12.654], [2.813, 9.746, 12.654], [6.565, 8.663, 11.077], [-2.344, 9.475, 11.077], [1.407, 1.354, 11.077], [-0.938, 3.79, 11.077], [-3.282, 6.227, 11.077], [0.938, 10.288, 11.077], [4.689, 2.166, 11.077], [2.344, 4.602, 11.077], [0.0, 7.039, 11.077], [10.316, 0.541, 11.077], [7.971, 2.978, 11.077], [5.627, 5.414, 11.077], [3.282, 7.851, 11.077], [-4.22, 10.017, 9.907], [5.158, 0.271, 9.907], [2.813, 2.707, 9.907], [0.469, 5.144, 9.907], [-1.876, 7.58, 9.907], [8.44, 1.083, 9.907], [6.096, 3.519, 9.907], [3.751, 5.956, 9.907], [1.407, 8.392, 9.907], [-0.469, 1.895, 9.907], [9.378, 4.332, 9.907], [7.034, 6.768, 9.907], [4.689, 9.205, 9.907], [0.0, 0.0, 8.739], [3.282, 0.812, 8.739], [0.938, 3.249, 8.739], [-1.407, 5.685, 8.739], [-3.751, 8.122, 8.739], [6.565, 1.624, 8.739], [4.22, 4.061, 8.739], [1.876, 6.497, 8.739], [-0.469, 8.934, 8.739], [9.847, 2.436, 8.739], [7.502, 4.873, 8.739], [5.158, 7.31, 8.739], [2.813, 9.746, 8.739], [6.565, 8.663, 7.161], [-2.344, 9.475, 7.161], [1.407, 1.354, 7.161], [-0.938, 3.79, 7.161], [-3.282, 6.227, 7.161], [0.938, 10.288, 7.161], [4.689, 2.166, 7.161], [2.344, 4.602, 7.161], [0.0, 7.039, 7.161], [10.316, 0.541, 7.161], [7.971, 2.978, 7.161], [5.627, 5.414, 7.161], [3.282, 7.851, 7.161]]}}], "run_times": ["starting structure from the learned potential PET-MAD (166 atoms): 73 s on 16 vCPUs (AMD EPYC).", "r²SCAN+rVV10 relaxation in our DFT code (166 atoms): 1,386 s on 60 vCPUs (AMD EPYC).", "r²SCAN+rVV10 single point in our DFT code (166 atoms): 209 s on 60 vCPUs (AMD EPYC).", "r²SCAN+rVV10 single points on the whole and its two parts in our DFT code (166 atoms): 149 s on 60 vCPUs (AMD EPYC)."]}